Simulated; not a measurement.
{"formula": "Ag2AsS2", "space_group": "Pc", "property": "effective masses", "method": {"name": "r²SCAN without spin–orbit coupling or phonons, as the bare bands' conductivity masses, averaged over each edge's carriers at 300 K", "program": "The DFT code and BoltzTraP2 26.3.1", "known_error": "In our tests against HSE06 with spin–orbit coupling, r²SCAN's mean masses were 8% off for the electrons of 12 semiconductors and 13% off for the holes of nine, which were mostly too light."}, "notes": ["A carrier's mass is the harmonic mean over directions.", "The distance to the next band is the least at one k-point, among the states within 0.1 eV of the edge.", "Coordinates of k are in the reciprocal axes of the conventional cell.", "The remaining notes are on the crystal's structure and ground state.", "r²SCAN puts Cu's and Ag's filled d levels too high, so such a compound's gap is typically 0.6 to 1.1 eV too narrow, and can close."], "caution": "The crystal's structure or ground state is in some doubt; see the notes after the results.", "values": {"electron_mass_mₑ": 0.55, "electron_masses_by_direction_mₑ": {"at 12° from the normal to the bc plane": 0.4, "at 12° from c": 0.56, "along b": 0.87}, "electron_density_of_states_mass_mₑ": 0.55, "effective_density_of_conduction_states_at_300_K_per_cm3": 1e+19, "conduction_bottom_at": "Γ", "distance_to_the_next_conduction_band_eV": 0.41, "hole_mass_mₑ": 1.3, "hole_masses_by_direction_mₑ": {"at 2° from c": 0.58, "along b": 2.1, "at 2° from the normal to the bc plane": 15}, "hole_density_of_states_mass_mₑ": 1.9, "effective_density_of_valence_states_at_300_K_per_cm3": 6.3e+19, "valence_top_at": "zone-boundary point k = (0.5, 0, 0)", "distance_to_the_next_valence_band_eV": 0.13}, "structure": {"cell": {"a": 9.696, "b": 13.013, "c": 6.9, "beta": 99.29}, "sites": [["Ag", "2a", 0, 0.0013, 0], ["Ag", "2a", 0.1115, 0.1751, 0.7538], ["Ag", "2a", 0.1196, 0.2949, 0.1501], ["Ag", "2a", 0.1992, 0.4038, 0.5623], ["Ag", "2a", 0.3992, 0.0985, 0.2596], ["Ag", "2a", 0.5134, 0.3932, 0.4696], ["Ag", "2a", 0.7296, 0.1047, 0.7399], ["Ag", "2a", 0.8515, 0.4074, 0.97], ["As", "2a", 0.4643, 0.333, 0.0205], ["As", "2a", 0.4721, 0.1879, 0.7784], ["As", "2a", 0.7769, 0.1836, 0.1931], ["As", "2a", 0.7869, 0.3247, 0.4446], ["S", "2a", 0.0055, 0.1317, 0.2518], ["S", "2a", 0.248, 0.4005, 0.941], ["S", "2a", 0.3199, 0.0794, 0.8894], ["S", "2a", 0.3509, 0.2451, 0.4926], ["S", "2a", 0.5867, 0.4355, 0.8529], ["S", "2a", 0.6731, 0.0683, 0.3592], ["S", "2a", 0.8875, 0.2568, 0.7314], ["S", "2a", 0.9542, 0.4202, 0.3392]], "relaxed_in": "r²SCAN", "starting_structure": "a measured one from the Crystallography Open Database"}, "ground_state": {"method": "r²SCAN", "program": "dft", "energy_above_hull_meV_per_atom": 0, "magnetic_order": "none"}, "notes_on_the_results": {"notes": ["The remaining notes are on the crystal's structure and ground state.", "The crystal's relaxation moved far from the starting structure."]}, "run_times": {"this_property": ["r²SCAN single point with band energies, 6 runs (40 atoms, 36 k-points): from 47 s (bands at 24 k-points) to 6.6 min (bands at 320 k-points) on 16 vCPUs (AMD EPYC), summing to 21 min.", "BoltzTraP2, band interpolation and Boltzmann transport (40 atoms, 4 bands, 393 irreducible k-points): 6 s on 4 vCPUs (AMD EPYC).", "Together these used 5.5 vCPU-hours."]}}